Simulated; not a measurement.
{"step": "CH2CNCH2* → CH2CN* + CH2*", "face": "IrSi(011)", "about": "Part of a network of reactions for the thermal atomic layer deposition of IrSi on itself. The slab was cut from the crystal at rev-vdW-DF2's lattice (a = 5.556, b = 3.295, c = 6.265 Å), and is 7.4 Å thick, with its lowest 50% of atoms held and Si outermost. In rev-vdW-DF2 it had the lowest surface energy, by only 1 to 3%, of 38 endings of 9 low-index faces that aren't polar, each in its smallest cell, at chemical potentials midway between those of the film's equilibria with its two neighbouring solids. In rev-vdW-DF2's tests of this slab with Cl, CO and an adatom, a finer k-mesh than the energies' moved an energy of adsorption by up to 0.03 eV (1.6%), and more held layers by 0.07 eV (4.1%), where the percentages are of those energies' mean size.", "method": "Plane-wave PAW DFT in our DFT code. rev-vdW-DF2 made the structures and vibrations, from starts that learned potentials proposed, and r²SCAN+rVV10, optB88-vdW and RPBE are single points on those structures. optB88-vdW is close kin to rev-vdW-DF2, so their agreement shows little, and RPBE has no dispersion, so it binds large fragments too weakly. A star marks what is adsorbed. Each fragment is alone in its cell on a clean face, where a film that grows is crowded and rough. Energies are electronic, with no zero-point energy unless they say so. The slab is Ir48Si48, with its lowest 48 atoms held, in a cell of 1.57 nm² by 22.5 Å, with a dipole correction. Its k-mesh is 2×2 shifted for structures and 2×2 shifted for energies, which are extrapolated from a Gaussian smearing of 0.2 eV. Each energy had a search for lower electronic states. rev-vdW-DF2's also tested for a magnet, and the other methods have spin only where it found one. Wavenumbers are with the slab held still, so by the reduced mass the stretch of a bond to one of its atoms is too low, by up to about half where that atom is much the lighter. Reactants and products are each at their lowest found, and apart, from runs that aren't among those timed here. Atoms count as bonded within 1.22 times the sum of their covalent radii plus 0.1 Å, and hollows of different stacking aren't told apart.", "search": "The learned potential PET-MAD began 18 scans and 40 guesses with the bonds half made, and refined the lowest, which it also tried at 24 other places. Another learned potential climbed from 32 copies of the lowest tops. DFT tried 2 of the lowest paths, and a lower one may exist. Moves between sites and conformers are taken to be faster than the step. One calculator jumped between all these structures, which is the likely cause of any warning on its trajectory's energy.", "known_errors": ["Against 15 barriers of small molecules on Ru, Rh, Ir and NiAl, derived from measurements (three are those of functionals that match molecular beams, one of them RPBE), the mean absolute error was 0.41 eV (46% of the mean size) in rev-vdW-DF2, 0.50 (55%) in r²SCAN+rVV10, 0.35 (39%) in optB88-vdW and 0.16 (18%) in RPBE. On average rev-vdW-DF2 put the 7 from the gas 0.56 eV (77%) too low, the 5 splittings on the surface 0.29 eV (31%) too low and the 3 recombinations 0.28 eV (22%) too high. In rev-vdW-DF2, 29 differences between them of over 0.2 eV (0.87 on average) were 58% off, and 86% had the right sign. So rev-vdW-DF2 missed our pass mark (0.2 eV and 25%, with differences under 50% off and 85% right in sign). RPBE met it. Trends between faces are barely tested. No measured case had a halogen, a precursor or a large ligand, or was on Mo or a silicide.", "A random 162 steps were searched again on PET-MAD alone, about three times as hard and from another seed. In rev-vdW-DF2 its top was over 0.1 eV lower (about 14% of a typical barrier) in 24, and that much higher in 11. Only 10 of the lower ones were converged saddles that lead to the products, and those were at most 0.5 eV lower.", "As a test of the program alone, VASP made r²SCAN+rVV10 single points on the same structures for 1099 steps of smaller fragments without spin. Its barriers differed from our DFT code's by a mean 0.004 eV (0.6% of their mean size), and by at most 0.03."], "outcome": "The top is a saddle that was converged on DFT's forces, with a negative curvature along its mode. DFT relaxations from its two sides gave the structures before and after it. Those could stop at 0.05 eV/Å, so either may be a shelf and no true minimum.", "top_above_the_reactants_eV": {"rev-vdW-DF2": 0.91, "r²SCAN+rVV10": 0.89, "optB88-vdW": 0.77, "RPBE": 0.68, "range": "0.23 eV, 28% of their mean size (0.14 eV without RPBE)"}, "reaction_energy_eV": {"rev-vdW-DF2": -0.33, "r²SCAN+rVV10": -0.55, "optB88-vdW": -0.33, "RPBE": -0.41, "range": "0.22 eV, 54% of their mean size (0.22 eV without RPBE)", "signs": "agree"}, "rates": {"about": "By transition-state theory, at kT/h over the highest in free energy of the top and the two sides, with no tunnelling, diffusion or count of equivalent paths. Where two fragments meet, a constant is per site, and is to be multiplied by both coverages. The adsorbate's atoms vibrate harmonically on a rigid slab, with imaginary modes and those under 50 cm⁻¹ raised to that, which understates the entropy of what is loosely bound.", "°C": [200, 300, 400], "forward": {"rev-vdW-DF2_zero_point_change_to_the_top_eV": -0.06, "rev-vdW-DF2_prefactor_over_the_top_at_300_°C_per_s": "4.5e+13", "log10_rate_constant_per_s": {"rev-vdW-DF2": [4.5, 6.1, 7.3], "r²SCAN+rVV10": [4.7, 6.3, 7.5], "optB88-vdW": [5.9, 7.4, 8.4], "RPBE": [6.9, 8.1, 9.0], "range": [2.4, 2.0, 1.7], "range_without_RPBE": [1.4, 1.3, 1.1]}}, "backward": {"rev-vdW-DF2_zero_point_change_to_the_top_eV": -0.02, "rev-vdW-DF2_prefactor_over_the_top_at_300_°C_per_s": "1.8e+13", "log10_rate_constant_per_s": {"rev-vdW-DF2": [0.2, 2.5, 4.2], "r²SCAN+rVV10": [-2.0, 0.7, 2.6], "optB88-vdW": [1.6, 3.7, 5.1], "RPBE": [1.7, 3.7, 5.2], "range": [3.7, 3.0, 2.6], "range_without_RPBE": [3.6, 3.0, 2.5]}}}, "in_rev-vdW-DF2": {"apart": {"CH2CNCH2*": "C to 1 Si (×2); C to 1 Ir", "CH2*": "C to 1 Ir and 1 Si", "CH2CN*": "C to 1 Si; N to 1 Si"}, "along_the_path": {"before": {"eV_against_the_top_on_the_structures_mesh": -0.8, "parting_N5–C6_Å": 1.43, "bonded": "C to 1 Si (×2)"}, "top": {"eV_against_the_top_on_the_structures_mesh": 0.0, "parting_N5–C6_Å": 2.04, "bonded": "C to 1 Si (×2)"}, "after": {"eV_against_the_top_on_the_structures_mesh": -0.81, "parting_N5–C6_Å": 3.34, "bonded": "C to 1 Si; C to 1 Ir and 1 Si"}}, "at_the_top": {"bonds_to_the_slab_Å": {"C1–Si(s)": [1.97], "C6–Si(s)": [1.84]}, "own_bonds_Å": {"C1–H2": 1.1, "C1–H3": 1.1, "C1–C4": 1.43, "C4–N5": 1.17, "C6–H7": 1.09, "C6–H8": 1.09}, "bader_charge_e": -1.02, "bader_charges_e": {"C1": -0.46, "H2": 0.08, "H3": 0.07, "C4": 0.87, "N5": -1.14, "C6": -0.61, "H7": 0.09, "H8": 0.08}, "work_function_eV": {"clean": 4.95, "with_it": 4.7}, "largest_move_of_a_slab_atom_Å": 0.19, "wavenumbers_cm-1": "375i 69 121 127 185 215 370 393 568 614 652 669 820 919 982 1040 1096 1324 1368 2170 2957 3010 3035 3137", "structure_Å": "C1 0.00 0.00 2.13; H2 -0.83 0.67 2.40; H3 0.94 0.40 2.54; C4 -0.25 -1.33 2.60; N5 -0.46 -2.44 2.88; C6 -0.80 -4.09 1.72; H7 0.19 -4.51 1.92; H8 -1.60 -4.48 2.35; Si(s) 0.14 -0.04 0.16; Si(s) -1.14 -3.35 0.07"}}, "run_times": ["a search for a fragment's poses with the learned potential PET-MAD (104 atoms): 446 s on 16 vCPUs (Intel Xeon).", "a search for a step's saddles with the learned potential PET-MAD (104 atoms): 972 s on 16 vCPUs (Intel Xeon).", "rev-vdW-DF2 search for a saddle and its ends in our DFT code, with the learned potential PET-MAD choosing the steps (104 atoms): 633 s on 16 vCPUs (AMD EPYC).", "rev-vdW-DF2 relaxation of a slab in our DFT code (96 atoms): 55 s on 16 vCPUs (AMD EPYC).", "rev-vdW-DF2 single point on a slab in our DFT code, with a search for lower electronic states, 3 runs (96 to 104 atoms): 24 to 363 s each on 16 vCPUs (AMD EPYC, Intel Xeon).", "r²SCAN+rVV10 single point on a slab in our DFT code, with a search for lower electronic states, 2 runs (96 to 104 atoms): 126 to 416 s each on 16 vCPUs (AMD EPYC, Intel Xeon).", "optB88-vdW single point on a slab in our DFT code, with a search for lower electronic states, 2 runs (96 to 104 atoms): 24 to 34 s each on 16 vCPUs (AMD EPYC).", "RPBE single point on a slab in our DFT code, with a search for lower electronic states, 2 runs (96 to 104 atoms): 22 to 50 s each on 16 vCPUs (AMD EPYC, Intel Xeon).", "searches for saddles and their ends with a learned potential, and not DFT (104 atoms): 8 s on one shared H100.", "rev-vdW-DF2 force constants of an adsorbate by finite differences in our DFT code, 2 runs (104 atoms): 576 to 1,135 s each on 16 vCPUs (Intel Xeon)."]}